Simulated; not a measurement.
{"formula": "SrZrO3", "space_group": "Imma", "property": "effective masses", "method": {"name": "r²SCAN without spin–orbit coupling or phonons, as the bare bands' conductivity masses, averaged over each edge's carriers at 300 K", "program": "The DFT code and BoltzTraP2 26.3.1", "known_error": "In our tests against HSE06 with spin–orbit coupling, r²SCAN's mean masses were 8% off for the electrons of 12 semiconductors and 13% off for the holes of nine, which were mostly too light."}, "notes": ["A carrier's mass is the harmonic mean over directions.", "The distance to the next band is the least at one k-point, among the states within 0.1 eV of the edge.", "Coordinates of k are in the reciprocal axes of the conventional cell.", "The remaining notes are on the crystal's structure and ground state.", "The gap in r²SCAN is typically 20 to 30% too narrow, by our tests."], "values": {"electron_mass_mₑ": 0.66, "electron_masses_by_direction_mₑ": {"along a": 0.44, "along c": 0.51, "along b": 3.1}, "electron_density_of_states_mass_mₑ": 0.86, "effective_density_of_conduction_states_at_300_K_per_cm3": 2e+19, "conduction_bottom_at": "Γ", "distance_to_the_next_conduction_band_eV": 0.16, "hole_mass_mₑ": 2.5, "hole_masses_by_direction_mₑ": {"along c": 1.9, "along a": 2.0, "along b": 5.7}, "hole_density_of_states_mass_mₑ": 5.0, "effective_density_of_valence_states_at_300_K_per_cm3": 2.8e+20, "valence_top_at": "zone-boundary point k = (0, 1, 0)", "distance_to_the_next_valence_band_eV": 0.09}, "structure": {"cell": {"a": 5.825, "b": 8.181, "c": 5.843}, "sites": [["Sr", "4e", 0, 0.25, 0.4895], ["Zr", "4a", 0, 0, 0], ["O", "4e", 0, 0.25, 0.9179], ["O", "8g", 0.25, 0.0451, 0.25]], "relaxed_in": "r²SCAN", "starting_structure": "a calculated one from the Materials Project"}, "ground_state": {"method": "r²SCAN", "program": "dft", "energy_above_hull_meV_per_atom": 0, "magnetic_order": "none"}, "run_times": {"this_property": ["r²SCAN single point with band energies, 2 runs (10 atoms, 4×4×4 k-mesh): 9 s (bands at 72 k-points) and 10 s (bands at 64 k-points) on 4 vCPUs (AMD EPYC).", "r²SCAN single point with band energies, 4 runs (10 atoms, 4×4×4 k-mesh): from 7 s to 10 s (both of those: bands at 320 k-points) on 16 vCPUs (AMD EPYC), summing to 36 s.", "BoltzTraP2, band interpolation and Boltzmann transport (10 atoms, 9 bands, 652 irreducible k-points): 46 s on 4 vCPUs (AMD EPYC).", "Together these used 14 vCPU-minutes."]}}